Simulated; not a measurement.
{"formula": "Ce2MnO2Te2", "space_group": "C2/m", "property": "Bader charges", "method": {"name": "r²SCAN, with Bader's analysis of the density", "program": "our DFT code", "known_error": "In our tests on over 100 crystals, our DFT code's and VASP's mean charges of an element differed by 0.01 e in the median, and by about 0.3 e at most, in perchlorates, where our DFT code's match a calculation with all the electrons."}, "notes": ["A Bader charge is not an oxidation state: in a salt it's usually smaller, and in an alloy it also counts how the atoms share the space.", "Our own script averages the atoms' charges, and gives any maximum of the density on a bond between two like atoms of a non-metal or metalloid to those atoms.", "The values leave out spin–orbit coupling.", "The remaining notes are on the crystal's structure and ground state.", "r²SCAN leaves the 4f electron of trivalent Ce at the Fermi level, which can make an insulator a metal. A partly filled 4f shell has several states in r²SCAN, and a calculation can end in one that is up to 0.1 eV per atom above the lowest.", "Beside the open 4f shell of trivalent Ce, Eu or Yb, the gap in r²SCAN usually opens at the 4f levels, and was 4 to 8 times too narrow in our tests on five oxides.", "r²SCAN can choose the wrong magnetic order, or give one to a crystal that really has none."], "values": {"mean_charges_e": {"Ce": 1.93, "Mn": 1.23, "O": -1.35, "Te": -1.19}, "mean_basin_volumes_Å3": {"Ce": 19.9, "Mn": 12.3, "O": 13.3, "Te": 38.7}}, "structure": {"cell": {"a": 11.856, "b": 4.071, "c": 7.671, "beta": 122.54}, "sites": [["Ce", "4i", 0.1944, 0, 0.7673], ["Mn", "2a", 0, 0, 0], ["O", "4i", 0.1961, 0, 0.0748], ["Te", "4i", 0.4366, 0, 0.6757]], "relaxed_in": "r²SCAN", "starting_structure": "a calculated one from the Alexandria database"}, "ground_state": {"method": "r²SCAN", "program": "our DFT code", "energy_above_hull_meV_per_atom": 44, "magnetic_order": "antiferromagnetic"}, "run_times": {"this_property": ["Our DFT code, r²SCAN single point with Bader charges (14 atoms, 120 k-points, spin-polarised): 2.1 min on 16 vCPUs (Intel Xeon)."]}}